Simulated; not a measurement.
{"formula": "AlSnIrO6", "space_group": "P-31c", "property": "Bader charges", "method": {"name": "r²SCAN, with Bader's analysis of the density", "program": "our DFT code", "known_error": "In our tests on over 100 crystals, our DFT code's and VASP's mean charges of an element differed by 0.01 e in the median, and by about 0.3 e at most, in perchlorates, where our DFT code's match a calculation with all the electrons."}, "notes": ["A Bader charge is not an oxidation state: in a salt it's usually smaller, and in an alloy it also counts how the atoms share the space.", "Our own script averages the atoms' charges, and gives any maximum of the density on a bond between two like atoms of a non-metal or metalloid to those atoms.", "The values leave out spin–orbit coupling.", "The remaining notes are on the crystal's structure and ground state.", "With spin–orbit coupling a gap in r²SCAN is usually too narrow, so it needn't be nearer the real one than the gap without.", "The magnetic orders were compared without spin–orbit coupling, which is strong on Ir, and can change which is lowest.", "r²SCAN can choose the wrong magnetic order, or give one to a crystal that really has none."], "caution": "The crystal's structure or ground state is in some doubt; see the notes after the results.", "structure": {"cell": {"a": 4.972, "c": 8.804}, "sites": [["Al", "2c", "1/3", "2/3", 0.25], ["Sn", "2b", 0, 0, 0], ["Ir", "2d", "2/3", "1/3", 0.25], ["O", "12i", 0.0107, 0.3532, 0.1328]], "relaxed_in": "r²SCAN", "starting_structure": "a calculated one from the Alexandria database"}, "values": {"mean_charges_e": {"Al": 2.59, "Sn": 2.6, "Ir": 2.04, "O": -1.21}, "mean_basin_volumes_Å3": {"Al": 3.1, "Sn": 10.2, "Ir": 11.2, "O": 11.6}}, "ground_state": {"method": "r²SCAN", "program": "our DFT code", "energy_above_hull_meV_per_atom": 84, "magnetic_order": "antiferromagnetic"}, "notes_on_the_results": {"notes": ["The remaining notes are on the crystal's structure and ground state.", "Without a U, the gap in r²SCAN of a compound with moments on an open d shell can be several times too narrow.", "By the formula's charges, its Ir has four 5d electrons, and in an octahedron spin–orbit coupling usually leaves such an ion with no moment (J = 0). So the real crystal may well have no moments on Ir, and no order of them. In our tests K₂OsBr₆ and Ba₂YIrO₆ kept their moments even with the coupling, though both are really non-magnetic (Warzanowski et al., doi:10.1103/PhysRevB.108.125120, 2023; and Hammerath et al., arXiv:1707.06027, 2017)."]}, "run_times": {"this_property": ["Our DFT code, r²SCAN single point with Bader charges (18 atoms, 320 k-points, spin-polarised): 32 s on 16 vCPUs (AMD EPYC)."]}}